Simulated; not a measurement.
{"formula": "RuP4", "space_group": "P2_1/c", "property": "orbital make-up of the electronic states", "method": {"name": "r²SCAN, with Löwdin's projections of the states", "program": "our DFT code", "known_error": "In our tests on 61 crystals, our DFT code and VASP agreed within 0.05 eV on a centre and 1 point on a share nine times in ten, but another choice of orbitals often changes a share by 10 to 60% of itself, and typically moves a centre by 0.1 eV, or by 0.3 for an early metal's d and 0.7 for a metal's p."}, "notes": ["Our DFT code projects the states on free atoms' orbitals, made orthogonal by Löwdin's method, and our own script averages over energy, so counts and shares are approximate.", "A shell's centre is the mean energy of the middle 80% of its filled states, over all its element's atoms, and its marks are the means around their 10% and 90% points. Its count includes its share of the bonds, so a formally empty shell has one too.", "Energies are from the valence-band top, and states are counted down to −12 eV, or −17 for P 3p. A shell may have gaps between its marks, so its centre is a mean and needn't be a level. Weight in a distant band can pull a mark far out, and the centre too.", "The shares of the highest filled and the lowest empty state are means over any states that are degenerate with them. Those within 0.3 eV can differ, since a flatter band nearby can outweigh that state.", "The rest of the states lies in shells that aren't named, such as most elements' outer s, or in no orbital, as between the atoms. Most metals' empty p shells aren't projected on, so their neighbours' counts and shares take in part of that weight."], "caution": "The crystal's structure or ground state is in some doubt; see the notes after the results.", "values": {"filled_shells": {"Ru 4d": {"electrons_per_atom": 7.4, "centre_eV": -2.37, "lower_mark_eV": -5.5, "upper_mark_eV": -0.8}, "P 3p": {"electrons_per_atom": 3.3, "centre_eV": -4.61, "lower_mark_eV": -10.3, "upper_mark_eV": -1.4}}, "shares_within_0.3_eV_of_the_valence_band_top_percent": {"P 3p": 59, "Ru 4d": 31, "the rest": 9}, "shares_within_0.3_eV_of_the_conduction_band_bottom_percent": {"Ru 4d": 39, "P 3p": 37, "the rest": 23}, "shares_of_the_highest_filled_state_percent": {"P 3p": 69, "Ru 4d": 21, "the rest": 10}, "shares_of_the_lowest_empty_state_percent": {"Ru 4d": 54, "P 3p": 28, "the rest": 18}}, "structure": {"cell": {"a": 4.703, "b": 4.691, "c": 7.122, "beta": 99.49}, "sites": [["Ru", "2a", 0, 0, 0], ["P", "4e", 0.2151, 0.1911, 0.7485], ["P", "4e", 0.3797, 0.6493, 0.0888]], "relaxed_in": "r²SCAN", "starting_structure": "a calculated one from the Materials Project"}, "ground_state": {"method": "r²SCAN", "program": "our DFT code", "energy_above_hull_meV_per_atom": 17, "magnetic_order": "none"}, "notes_on_the_results": {"notes": ["The remaining notes are on the crystal's structure and ground state.", "The crystal lies 17 meV per atom above another structure of this formula, a measured one (COD 1534314) in space group P-1.", "At its size, the gap in r²SCAN is typically 20 to 40% too narrow, by our tests, and can be under half the real one."]}, "run_times": {"this_property": ["Our DFT code, r²SCAN single point with density of states (10 atoms, 168 k-points, 1,152-point k-mesh for the density of states): 17 s on 16 vCPUs (AMD EPYC)."]}}